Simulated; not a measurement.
{"what": "One H atom of 25 eV hits bare Mo(110), along the normal, as an ion from a plasma would", "aimed_at": "a point 0.1 Å from the highest Mo atom", "series": "Other records change one of the energy, the projectile, the angle, the aim and the surface.", "method": "Born–Oppenheimer dynamics on r²SCAN forces from plane-wave PAW DFT in VASP, at a cutoff of 400 eV, with the PAW files Mo_sv_GW and H_GW, the Γ point, Gaussian smearing of 0.2 eV and no dipole correction. Our script moved the atoms by velocity Verlet, with a varying time step. The slab was relaxed in r²SCAN, to forces of 0.03 eV/Å, and starts at rest, with no thermal or zero-point motion. The H arrives as a neutral atom with 25 eV far from the surface, and stands for an ion that has been neutralised on its way in. It starts 1.1 Å beyond a bond's length, without spin, which the metal would soon quench, and at the speed that gives the total energy of the spin-polarised atom far away. The atoms at the slab's back are on weak springs, with friction and a mass of at least 16 daltons, so that they take up the shock as a deep solid would. Atoms over 5.4 Å to the side of the first contact have a weaker friction, which takes up what would have spread sideways, unless the projectile has touched them or they're off their sites. Spin-polarised states are tried as atoms come loose, but only for H and for those with two or more unpaired electrons when free, and not always for fast ones, which can be taken out from 1 Å beyond a bond's length. If a trial's state is lower, and the atom or group that gains the moment is loose, that gets the difference back as motion, having been pulled back by too high a state. Otherwise the difference is lost. Whatever comes clear of the slab is taken out of the cell, and its energy is corrected for the rest of its way by calculating it and the slab apart. The run ends 60 fs after the last atom had 1 eV or was on its way out, or at a limit of time or steps. It goes on for up to 510 fs after the hardest collision while a halogen, or a projectile heavier than He, is driven in and most of the energy is potential, since it may then rebound. If a bond has changed, an atom other than H is over 2 Å from its place, or the slab has gained or lost an atom, it's then relaxed with its back held, which is a sudden quench.", "surface": "The slab was cut from the bulk crystal, with 5 atomic layers. The lowest 2 are held at the bulk's places. For this impact it was repeated sideways, to 2.17 times the area. The cell is Mo₁₃₀, over 182 Å², and 8.8 Å thick. Here only 26 atoms count as its back, and the rest are free.", "known_errors": "This is one trajectory, and no yield or mean. The first collision changes smoothly with the aim and the energy, but what leaves and what damage stays can change wholly with a shift of a few tenths of an Å, as a real surface's vibrations would bring. The surface is undamaged, where one under a plasma is soon disordered. The electrons stay in their ground state, so an ion's neutralisation energy and any heating of the electrons are left out. For H on a metal the loss to the electrons may well be larger than the loss to the atoms that is calculated here: in simulations with electronic friction, H of 2.76 eV on W(110) gave the atoms only 3 to 16% of its mean loss (Martin-Barrios et al., Phys. Chem. Chem. Phys. 24, 20813 (2022)). The usual cells' sizes and frictions were tested with the learned potential NEP89 and a ZBL repulsion, on 780 impacts of Ar at 25 to 75 eV on 13 surfaces, against cells of about 800 to 1,500 atoms, which for the amorphous ones were wider but no deeper. The projectile's fate was the same in 97%, and the energy that it kept differed by a mean 0.4% of the impact's. Where either cell lost an atom off its top, both lost as many in about 70%. The counts of broken bonds differed by 28% of their mean. This sort of impact hasn't been checked against measurements.", "depths": "Depths count down from the host's top, which is the highest atom of its own elements in the slab at rest, outside any loose molecule, and are negative above that. Bonds are judged by distance.", "first_atoms_near_the_line_of_flight_in_r²SCAN": [{"atom": "Mo", "depth_Å": 0.0, "off_the_line_by_Å": 0.1, "bonded_to": "10 Mo", "its_shortest_bond_Å": 2.64, "Bader_charge_e": -0.06}, {"atom": "Mo", "depth_Å": 2.12, "off_the_line_by_Å": 1.47, "bonded_to": "14 Mo", "its_shortest_bond_Å": 2.64, "Bader_charge_e": 0.06}, {"atom": "Mo", "depth_Å": 2.12, "off_the_line_by_Å": 1.67, "bonded_to": "14 Mo", "its_shortest_bond_Å": 2.64, "Bader_charge_e": 0.06}, {"atom": "Mo", "depth_Å": 4.37, "off_the_line_by_Å": 0.1, "bonded_to": "14 Mo", "its_shortest_bond_Å": 2.72, "Bader_charge_e": 0.02}], "outcome_in_r²SCAN": "The H is reflected, and keeps 24.04 eV (96.2% of its energy). Nothing else leaves within 70 fs. No bond is left broken or new.", "the_trajectory_in_r²SCAN": {"fs": 70, "steps": 70, "the_projectile's_greatest_depth_Å": -0.77, "its_closest_approaches_Å": {"Mo": 0.79}, "what_came_clear": [{"what": "H", "through": "the top", "clear_after_fs": 7, "kinetic_energy_far_away_eV": 24.04, "degrees_from_the_normal": 19, "turned_by_degrees": 161, "cost_of_the_rest_of_its_way_when_taken_out_eV": 0.66}], "greatest_kinetic_energy_of_one_of_the_slab's_atoms_eV": {"Mo": {"in_the_trajectory": 1.02, "from_a_head-on_collision_of_two_free_atoms": 1.03}}, "where_the_energy_is_at_the_end_eV": {"the_motion_of_all_that_left": 24.04, "the_motion_of_all_that_stayed": 0.35, "potential_energy": 0.61, "taken_up_by_friction": 0.01, "lost_by_the_total's_error": -0.01}, "some_steps": {"columns": ["fs", "the projectile's depth, Å", "its kinetic energy, eV", "its nearest atom, Å", "the slab's kinetic energy, eV", "the potential energy, eV"], "rows": [[0.1, -2.81, 25.64, "Mo 2.81", 0.0, -0.64], [1.0, -2.18, 26.81, "Mo 2.18", 0.0, -1.81], [1.9, -1.55, 27.0, "Mo 1.55", 0.0, -2.02], [2.8, -0.93, 13.82, "Mo 0.94", 0.02, 11.09], [3.4, -0.77, 0.41, "Mo 0.79", 0.26, 24.63], [4.3, -1.18, 23.05, "Mo 1.23", 0.97, 1.0], [5.2, -1.78, 26.31, "Mo 1.87", 1.02, -2.28], [6.1, -2.38, 25.3, "Mo 2.51", 1.0, -1.25], [46.4, null, null, null, 0.27, 0.7]]}}, "the_hardest_collision": {"about": "The step with the greatest force on the projectile, before anything had left. Its potential energy counts from the slab at rest and the projectile far away, and is a single point in each method on r²SCAN's structures. ", "fs": 3.4, "depth_Å": -0.77, "nearest_atom": "Mo", "distance_Å": 0.79, "r²SCAN_force_eV_per_Å": 130.4, "the_projectile's_kinetic_energy_eV": 0.41, "potential_energy_eV": {"r²SCAN": 24.62, "r²SCAN+rVV10": 24.62, "PBEsol": 24.54, "RPBE": 24.84}, "the_methods'_spread": "0.30 eV, which is 1% of the impact's energy"}, "starting_structure": {"about": "36 atoms at and beneath the first contact, relaxed in r²SCAN. All places are in Cartesian Å, with x and y from the aim, and z from the host's top. The line of flight crosses x = y = 0 at z = 0.00.", "cell": [[8.532, -10.725, 0.0], [13.745, 4.022, 0.0], [0.0, 0.0, 22.8]], "atoms": ["Mo -0.09 -0.03 0.00", "Mo 2.28 -1.37 0.00", "Mo 0.38 2.65 0.00", "Mo -0.57 -2.71 0.00", "Mo -2.46 1.31 0.00", "Mo 2.75 1.31 0.00", "Mo -2.94 -1.37 0.00", "Mo 1.80 -4.06 0.00", "Mo -1.99 3.99 0.00", "Mo 5.12 -0.03 0.00", "Mo 3.22 3.99 0.00", "Mo -3.41 -4.06 0.00", "Mo -5.31 -0.03 0.00", "Mo 4.65 -2.72 0.00", "Mo 0.85 5.33 0.00", "Mo 1.33 0.64 -2.12", "Mo -1.52 -0.70 -2.12", "Mo 0.85 -2.04 -2.12", "Mo -1.04 1.98 -2.12", "Mo 3.70 -0.70 -2.12", "Mo 1.80 3.32 -2.12", "Mo -1.99 -3.39 -2.12", "Mo -3.89 0.64 -2.12", "Mo 4.17 1.98 -2.12", "Mo 3.22 -3.39 -2.12", "Mo -0.57 4.66 -2.12", "Mo 0.38 -4.73 -2.12", "Mo -3.41 3.32 -2.12", "Mo -4.36 -2.04 -2.12", "Mo -0.09 -0.03 -4.37", "Mo 2.28 -1.37 -4.37", "Mo 0.38 2.65 -4.37", "Mo -0.57 -2.71 -4.37", "Mo -2.46 1.31 -4.37", "Mo 2.75 1.31 -4.37", "Mo -2.94 -1.37 -4.37"]}, "run_times": ["r²SCAN relaxation in VASP, 2 runs (130 atoms): 4,029 to 4,378 s each on 32 vCPUs (AMD EPYC).", "single points of a free atom or molecule in VASP, in several spin states (r²SCAN) (1 atoms): 30 s on 16 vCPUs (AMD EPYC).", "a leg of a r²SCAN trajectory in VASP, 2 runs (131 atoms): 3,018 to 12,159 s each on 32 vCPUs (AMD EPYC).", "single points in VASP (r²SCAN, r²SCAN+rVV10, PBEsol, RPBE), 2 runs (130 to 131 atoms): 1,535 to 2,795 s each on 32 vCPUs (AMD EPYC).", "single points of a free atom or molecule in VASP, in several spin states (r²SCAN, r²SCAN+rVV10, PBEsol, RPBE) (1 atoms): 65 s on 16 vCPUs (AMD EPYC).", "r²SCAN single point in VASP, with Bader's charges by critic2 (130 atoms): 1,314 s on 32 vCPUs (AMD EPYC)."]}